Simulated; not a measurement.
{"formula": "CaMgSi2O6", "space_group": "C2/c", "property": "the elastic constants, and the bulk, shear and Young's moduli, in HSE06+D3", "method": {"name": "small strains in HSE06, starting from the crystal as relaxed in HSE06+D3", "program": "dft", "run_in": "HSE06+D3", "as_run": ["The DFT code strained the relaxed crystal in HSE06+D3. Its stresses are corrected for a coarse k-mesh by runs of r²SCAN+rVV10."], "in_general": "The crystal is relaxed in HSE06, with D3 dispersion if its ground state is in HSE06+D3 or has layers, chains or molecules, and strained slightly along each independent direction, in its magnetic order. Each cell's atoms are relaxed on a coarse k-mesh, and r²SCAN's change of stress on a fine one corrects for that, except in magnetic, correlated or nearly gapless insulators. The moduli are Hill's means at 0 K. The DFT code relaxes the crystal and each strained cell's atoms, and gives the stresses. Our own scripts combine them and fit the constants."}, "notes": ["The DFT code strained the relaxed crystal in HSE06+D3. Its stresses are corrected for a coarse k-mesh by runs of r²SCAN+rVV10."], "structure": {"cell": {"a": 9.682, "b": 8.824, "c": 5.214, "beta": 105.76}, "sites": [["Ca", "4e", 0, 0.1985, 0.25], ["Mg", "4e", 0, 0.5909, 0.25], ["Si", "8f", 0.2136, 0.094, 0.7703], ["O", "8f", 0.1153, 0.4119, 0.1421], ["O", "8f", 0.1387, 0.2518, 0.6787], ["O", "8f", 0.1485, 0.0191, 0.0059]], "relaxed_in": "HSE06+D3", "starting_structure": "a measured one from the Crystallography Open Database"}, "values": {"bulk_modulus_in_HSE06+D3_in_GPa": 122, "shear_modulus_in_HSE06+D3_in_GPa": 77, "Young's_modulus_in_HSE06+D3_in_GPa": 190}, "notes_on_the_results": {"notes": ["Elastic constants in GPa (atoms relaxed under strains of about 1%, x along a and y in the plane of a and b): C₁₁ = 228, C₁₂ = 80.7, C₁₃ = 63.8, C₂₂ = 190, C₂₃ = 65.5, C₃₃ = 286, C₄₄ = 85.5, C₅₅ = 61.2, C₆₆ = 82.0, C₁₅ = 19.6, C₂₅ = 11.1, C₃₅ = 22.1, C₄₆ = 4.5.", "A polycrystal, by Hill's mean: bulk modulus 122 GPa, shear modulus 76.6 GPa, Young's modulus 190 GPa, Poisson's ratio 0.24.", "Held at the hybrid's lattice and not its own, and with its atoms relaxed, r²SCAN+rVV10 gives a bulk modulus of 130 GPa and a shear modulus of 78.9 GPa."]}, "run_times": {"this_calculation": ["r²SCAN+rVV10 relaxation in a fixed cell for the elastic constants, 9 runs (20 atoms, 90 k-points): from 28 s to 87 s (both of those: 7 steps) on 16 vCPUs, summing to 7.3 min.", "HSE06+D3 relaxation in a fixed cell for the elastic constants, 8 runs (20 atoms, 12 k-points): from 29 s (3 steps) to 2.1 min (4 steps) on 16 vCPUs, summing to 9.8 min.", "r²SCAN+rVV10 single point for the elastic constants, 8 runs (20 atoms, 12 k-points): 7 to 12 s each on 4 vCPUs, summing to 61 s.", "r²SCAN+rVV10 single point for the elastic constants, 8 runs (20 atoms, 90 k-points): 4 to 15 s each on 16 vCPUs, summing to 52 s.", "Together these used 4.9 vCPU-hours."]}}